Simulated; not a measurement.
{"formula": "Zr6RuPd", "space_group": "I4/mmm", "property": "optical response and colour of a metal", "method": {"name": "r²SCAN", "program": "dft", "known_error": "In our tests on 21 metals, its reflectance near 633 nm missed the measured one by 4 percentage points in the median, but by 19 to 28 in copper, TiN and AuAl₂, and in an earlier test by 38 in VN."}, "notes": ["The spectrum is that of independent particles, without local fields or spin–orbit coupling. The free electrons' damping isn't calculated, but taken as 0.1 eV. The transitions between bands are smeared by 0.1 eV, and their lifetimes, which would smooth peaks and dips, are left out.", "A reflectance is a flat surface's at normal incidence, and the colour is that of its mirror reflection in daylight. They and ε are means over polarisations. The film is free-standing and has that mean ε, and the sunlight is AM1.5G. The sphere is far smaller than the wavelength, and a value for a range is a mean over photon energy.", "The lowest plasmon is taken as the first energy at which ε₁ rises through zero with an ε₂ under 2, or under 5 if that zero is sharp. The strongest peak of energy loss can lie far higher. Over 8 eV ε₁ often grazes zero, so the plasmon can be many eV wide, and another zero could have counted. Its energy hasn't been tested against measurement."], "values": {"unscreened_plasma_energy_of_free_electrons_eV": 3.82, "least_unscreened_plasma_energy_over_polarisations_eV": 3.41, "polarisation_of_plasmon_and_onset": "across c", "lowest_plasmon_eV": 10.43, "interband_onset_eV": null, "reflectance_percent": {"450 nm": 52, "550 nm": 60, "633 nm": 64, "650 nm": 64}, "permittivity_at_633_nm": {"ε1": -8.2, "ε2": 27}, "interband_ε2": {"0.5 eV": 96, "0.75 eV": 54, "1 eV": 40, "1.25 eV": 36, "1.5 eV": 30, "2 eV": 25, "3 eV": 16, "5 eV": 9.9}, "plasmonic_quality_−ε1/ε2_at_633_nm": 0.31, "colour_CIELAB": {"L*": 82, "a*": 1, "b*": 8, "C*": 8}, "sunlight_absorbed_by_an_opaque_piece_percent": 37, "daylight_through_a_10_nm_film_percent": 21, "width_of_hyperbolic_range_eV": 0.0, "absorption_of_a_small_sphere_in_water_um2_per_um3": {"400 to 700 nm": 14, "700 to 1350 nm": 4.2}, "mean_interband_ε2_from_800_to_2500_nm": 47}, "structure": {"cell": {"a": 4.681, "c": 14.931}, "sites": [["Zr", "4e", 0, 0, 0.2485], ["Zr", "8g", 0, 0.5, 0.1095], ["Ru", "2a", 0, 0, 0], ["Pd", "2b", 0, 0, 0.5]], "relaxed_in": "r²SCAN", "starting_structure": "a calculated one from the Alexandria database"}, "ground_state": {"method": "r²SCAN", "program": "dft", "energy_above_hull_meV_per_atom": 45, "magnetic_order": "none"}, "notes_on_the_results": {"notes": ["The free electrons' plasma energy is 3.82 eV (4.0 across c and 3.4 along c). The plasmon is given for light polarised across c, where the crystal conducts best. With the transitions between bands, the lowest plasmon lies at 10.43 eV, where that polarisation's ε₁ rises through zero and ε₂, with the free electrons' part, is 2.0.", "For light polarised across c, the ε₂ of the transitions between bands is already over 1 at 0.3 eV, the lowest energy that is looked at, so no onset is given. A clear window, in which it stays under 1 just above the plasmon, is looked for only where the plasmon lies under 5 eV.", "At 633 nm, depending on the polarisation, it reflects 66% across c and 60% along c, a contrast of 7 points by the unrounded values.", "The absorption of a small sphere of it in water has no strong, clear peak between 0.5 and 5 eV, but rises to 54 μm² per μm³ by 5 eV. The sphere's plasmon needs ε₁ near −3.5 and a small ε₂.", "From 2.66 eV to 2.88 eV, ε₁ is negative for one polarisation and positive for another. But to count as hyperbolic it has to be larger in size than ε₂ in both, and no such range is 0.05 eV wide. Within that stretch it comes nearest at 2.76 eV, where ε is −2.7 + 16i across c and 0.50 + 17i along c."]}, "run_times": {"this_property": ["r²SCAN single point with independent-particle optics (8 atoms, 400 k-points, 200-point k-mesh for the optics, 143 bands, k·p interpolation between the k-points): 59 s on 4 vCPUs (AMD EPYC)."]}}